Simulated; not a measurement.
{"formula": "CsMoO2(PO4)", "space_group": "Fddd", "property": "orbital make-up of the electronic states", "method": {"name": "r²SCAN, with Löwdin's projections of the states", "program": "our DFT code", "known_error": "In our tests on 61 crystals, our DFT code and VASP agreed within 0.05 eV on a centre and 1 point on a share nine times in ten, but another choice of orbitals often changes a share by 10 to 60% of itself, and typically moves a centre by 0.1 eV, or by 0.3 for an early metal's d and 0.7 for a metal's p."}, "notes": ["Our DFT code projects the states on free atoms' orbitals, made orthogonal by Löwdin's method, and our own script averages over energy, so counts and shares are approximate.", "A shell's centre is the mean energy of the middle 80% of its filled states, over all its element's atoms, and its marks are the means around their 10% and 90% points. Its count includes its share of the bonds, so a formally empty shell has one too.", "What a shell has below the lowest energy that is counted, as in the 2s bands of N, O and F, is left out, so its count can be short.", "Energies are from the valence-band top, and states are counted down to −12 eV, or −17 for Cs 5p. A shell may have gaps between its marks, so its centre is a mean and needn't be a level. Weight in a distant band can pull a mark far out, and the centre too.", "The shares of the highest filled and the lowest empty state are means over any states that are degenerate with them. Those within 0.3 eV can differ, since a flatter band nearby can outweigh that state.", "The rest of the states lies in shells that aren't named, such as most elements' outer s, or in no orbital, as between the atoms. Most metals' empty p shells aren't projected on, so their neighbours' counts and shares take in part of that weight.", "The empty d shell of Cs isn't projected on, so the other atoms' shares take in part of that weight.", "These states are calculated without spin–orbit coupling, which would split Cs 5p.", "The remaining notes are on the crystal's structure and ground state.", "In a wide-gap oxide of Ti, V, Nb, Ta, Mo or W, the gap in r²SCAN is typically 0 to 15% below the measured edge of absorption, by our tests."], "structure": {"origin_choice": 2, "cell": {"a": 11.006, "b": 12.787, "c": 16.161}, "sites": [["Cs", "16e", 0.317, 0.125, 0.125], ["Mo", "16f", 0.125, 0.4077, 0.125], ["P", "16g", 0.125, 0.125, 0.4954], ["O", "32h", 0.0297, 0.073, 0.4373], ["O", "32h", 0.0656, 0.0393, 0.7032], ["O", "32h", 0.0619, 0.3232, 0.194]], "relaxed_in": "r²SCAN", "starting_structure": "a measured one from the Crystallography Open Database"}, "values": {"filled_shells": {"Cs 5p": {"electrons_per_atom": 6.0, "centre_eV": -5.55, "lower_mark_eV": -6.0, "upper_mark_eV": -4.1}, "Mo 4d": {"electrons_per_atom": 3.4, "centre_eV": -4.0, "lower_mark_eV": -6.4, "upper_mark_eV": -2.3}, "P 3p": {"electrons_per_atom": 1.0, "centre_eV": -4.98, "lower_mark_eV": -6.4, "upper_mark_eV": -2.1}, "O 2p": {"electrons_per_atom": 4.9, "centre_eV": -2.49, "lower_mark_eV": -6.0, "upper_mark_eV": -0.5}}, "shares_within_0.3_eV_of_the_valence_band_top_percent": {"O 2p": 98, "the rest": 1}, "shares_within_0.3_eV_of_the_conduction_band_bottom_percent": {"Mo 4d": 61, "O 2p": 31, "P 3p": 1, "the rest": 6}, "shares_of_the_highest_filled_state_percent": {"O 2p": 99, "the rest": 1}, "shares_of_the_lowest_empty_state_percent": {"Mo 4d": 62, "O 2p": 29, "P 3p": 2, "the rest": 7}}, "ground_state": {"method": "r²SCAN", "program": "our DFT code", "energy_above_hull_meV_per_atom": 0, "magnetic_order": "none"}, "notes_on_the_results": {"notes": ["The highest energy at which Cs 5p holds most of the states is −5.46 eV, with no empty range between that and the next filled states."]}, "run_times": {"this_property": ["Our DFT code, r²SCAN single point with density of states (36 atoms, 4×4×4 k-mesh, 8×8×8 k-mesh for the density of states): 86 s on 16 vCPUs (AMD EPYC)."]}}